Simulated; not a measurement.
{"material": "amorphous La₀.₆Dy₀.₄O₁.₅ on 4H-SiC", "family": "amorphous insulators on GaN and silicon carbide", "design": {"channel": "4H-SiC", "host": "La", "guest": "Dy", "share": 0.4, "nitrogen": 0}, "what": "one cell of amorphous La₀.₆Dy₀.₄O₁.₅", "formula": "Dy15La23O57", "method": "Quenched from the melt with the learned potential PET-MAD, which also gave the vibrations, and relaxed with its cell in r²SCAN (our DFT code). The gap with vibrations is from one snapshot, so its difference from the gap at rest is noisy. A gap is at Γ. It passes over one filled level for every 20 anions, and up to as many empty ones that are spread over fewer than ten atoms. The optical permittivity is from r²SCAN in VASP.", "check_against_measurements": {"summary": "Barriers for holes were compared with 18 photoemission values from three groups, mostly of simple oxides on GaN. A change of insulator within one group's values was 0.63 eV off, against 1.03 eV for predicting no change, but among the metal oxides alone it was hardly better than predicting no change. Barriers for electrons failed the same check (1.6 eV off, no better than no change), and oxynitrides, the interface's own dipole and the other properties are unchecked.", "properties": {"barrier for holes": {"bar": "missed, with an error in a change of 0.63 eV, where 0.5 was allowed and predicting no change gives 1.03", "least_change_taken_as_resolved": "0.65 eV"}}, "failed": {"barrier for electrons": "an error in a change of 1.63 eV, against a bar of 0.50 and 1.60 for predicting no change"}}, "known_limit": "Against 12 measured cases on GaN and SiC, ten of this method's conduction edges were within about 0.8 eV, as often high as low. MgO's was about 3 eV too low, and that of an oxide of Al and Ti 1.5 eV too high. So a change in the barrier for electrons between insulators was no better than predicting none. Where our DFT code holds a lanthanide's 4f shell in the core, it uses pslibrary's PAW files with an added f projector. That projector was set by agreement with VASP, so a repeat in VASP isn't wholly independent.", "caveats": ["The learned potential treated Dy as Y. DFT has Dy with its 4f shell in the core, so the edges leave out any 4f levels.", "By our own rule, a cell is partly crystallised if its cations' strongest Bragg peak is over half a perfect crystal's. Glassy ones have 0.15 to 0.4 of it, and some lie between.", "The hybrid's gaps of these glasses can miss those of real films by about 2 eV either way. Silica's is 9.9 eV against a measured 8.9 (Afanas'ev and Stesmans, 2000), and MgO's barriers on GaN are 2.3 eV for holes and 0.1 for electrons, against a measured 1.2 and 2.8 (Supardan and colleagues, 2019)."], "quench_ps": 13.8, "partly_crystallised": false, "density_g_cm3": 6.611, "optical_permittivity_zz": 4.006, "gap_ev": {"r2scan": 3.619, "hse06": 4.606, "dielectric_dependent_pbe0": 5.334, "dielectric_dependent_pbe0_with_vibrations": 5.062}, "cations": {"Dy": {"anions_around": 5.6, "median_bond_angstrom": 2.259}, "La": {"anions_around": 6.13, "median_bond_angstrom": 2.432}}, "largest_force_left_ev_angstrom": 0.048, "structure_from_learned_potential": {"lattice_angstrom": [[11.794, 0.0, 0.0], [0.0, 11.794, 0.0], [0.0, 0.0, 11.794]], "sites_fractional": [["O", 0.8848, 0.1617, 0.9555], ["O", 0.4583, 0.848, 0.9102], ["La", 0.7938, 0.5794, 0.8184], ["Dy", 0.3494, 0.5786, 0.3057], ["Dy", 0.7186, 0.2716, 0.3386], ["O", 0.555, 0.2036, 0.381], ["La", 0.2918, 0.5725, 0.6419], ["O", 0.2297, 0.4127, 0.282], ["Dy", 0.9577, 0.3296, 0.9542], ["La", 0.4416, 0.0531, 0.9669], ["La", 0.4705, 0.0472, 0.2749], ["Dy", 0.9797, 0.8024, 0.722], ["O", 0.8154, 0.144, 0.2436], ["O", 0.3351, 0.6504, 0.829], ["Dy", 0.7706, 0.8364, 0.5561], ["La", 0.2666, 0.3615, 0.9451], ["La", 0.7042, 0.8119, 0.275], ["O", 0.9672, 0.6776, 0.8631], ["O", 0.8464, 0.8657, 0.3806], ["O", 0.0667, 0.2013, 0.355], ["O", 0.336, 0.9558, 0.6155], ["La", 0.3817, 0.3136, 0.4568], ["La", 0.0398, 0.7568, 0.3843], ["O", 0.4457, 0.1943, 0.6039], ["O", 0.6671, 0.2139, 0.7078], ["Dy", 0.155, 0.6398, 0.882], ["O", 0.9125, 0.4962, 0.0406], ["O", 0.1593, 0.1614, 0.6025], ["La", 0.9436, 0.8005, 0.0237], ["O", 0.8057, 0.914, 0.1325], ["O", 0.3793, 0.9686, 0.1217], ["Dy", 0.3063, 0.1214, 0.7072], ["La", 0.4923, 0.3347, 0.1483], ["La", 0.5263, 0.3385, 0.7621], ["La", 0.8071, 0.0635, 0.7796], ["O", 0.3852, 0.2263, 0.8386], ["Dy", 0.0872, 0.3824, 0.4103], ["O", 0.3184, 0.1648, 0.3342], ["O", 0.6487, 0.0097, 0.9025], ["La", 0.0938, 0.0573, 0.9346], ["La", 0.0754, 0.3375, 0.6907], ["Dy", 0.6094, 0.8504, 0.7975], ["La", 0.0916, 0.5236, 0.1592], ["O", 0.234, 0.5495, 0.0284], ["O", 0.9472, 0.3934, 0.5338], ["O", 0.0041, 0.5339, 0.34], ["O", 0.0989, 0.3402, 0.0827], ["O", 0.4806, 0.7708, 0.6864], ["O", 0.6865, 0.3681, 0.1749], ["O", 0.925, 0.7105, 0.558], ["O", 0.0655, 0.9481, 0.42], ["O", 0.7735, 0.1832, 0.4981], ["O", 0.6715, 0.6223, 0.9765], ["La", 0.2513, 0.8271, 0.1592], ["Dy", 0.3244, 0.8372, 0.7747], ["O", 0.1796, 0.4748, 0.7869], ["O", 0.713, 0.4202, 0.4597], ["La", 0.8438, 0.5623, 0.4431], ["O", 0.4707, 0.4294, 0.9751], ["O", 0.9018, 0.9542, 0.6321], ["O", 0.2688, 0.0062, 0.8508], ["O", 0.5558, 0.1484, 0.1149], ["La", 0.9604, 0.0119, 0.2534], ["O", 0.1114, 0.2444, 0.8663], ["O", 0.0301, 0.8259, 0.2012], ["O", 0.1423, 0.7972, 0.9913], ["O", 0.9537, 0.9301, 0.8732], ["O", 0.4814, 0.4478, 0.3506], ["O", 0.7888, 0.6392, 0.254], ["O", 0.3325, 0.2356, 0.084], ["O", 0.1604, 0.7493, 0.7141], ["O", 0.6747, 0.4789, 0.6861], ["O", 0.5968, 0.9465, 0.4023], ["O", 0.1929, 0.6746, 0.2829], ["Dy", 0.7929, 0.334, 0.6306], ["La", 0.4561, 0.6357, 0.9821], ["O", 0.4426, 0.4438, 0.6187], ["O", 0.4173, 0.6816, 0.1687], ["O", 0.3996, 0.6396, 0.4755], ["Dy", 0.1893, 0.2205, 0.2009], ["O", 0.3411, 0.9043, 0.3562], ["La", 0.4663, 0.8284, 0.5047], ["Dy", 0.752, 0.5277, 0.1165], ["La", 0.2311, 0.0314, 0.4542], ["Dy", 0.6069, 0.1109, 0.5485], ["O", 0.8985, 0.4067, 0.792], ["O", 0.6503, 0.9574, 0.6471], ["O", 0.2101, 0.4164, 0.5407], ["O", 0.7703, 0.7665, 0.7425], ["Dy", 0.569, 0.5344, 0.513], ["O", 0.9199, 0.1955, 0.6872], ["O", 0.6625, 0.6975, 0.4716], ["La", 0.7391, 0.0939, 0.0699], ["La", 0.9591, 0.1093, 0.5217], ["O", 0.1078, 0.0631, 0.1284]]}, "structure_after_r2scan": {"lattice_angstrom": [[11.948, 0.363, -0.263], [0.363, 11.414, -0.364], [-0.263, -0.364, 12.081]], "sites_fractional": [["O", 0.866, 0.1835, 0.9526], ["O", 0.4752, 0.8434, 0.8941], ["La", 0.8025, 0.5858, 0.847], ["Dy", 0.3499, 0.5791, 0.3049], ["Dy", 0.7055, 0.2773, 0.3563], ["O", 0.5543, 0.2008, 0.3878], ["La", 0.2814, 0.564, 0.6415], ["O", 0.2113, 0.4088, 0.2835], ["Dy", 0.9641, 0.3294, 0.9427], ["La", 0.4494, 0.0435, 0.9692], ["La", 0.47, 0.0394, 0.2728], ["Dy", 0.9732, 0.7946, 0.7186], ["O", 0.8187, 0.1512, 0.2649], ["O", 0.3432, 0.6468, 0.8333], ["Dy", 0.7664, 0.8473, 0.5394], ["La", 0.2615, 0.3587, 0.9429], ["La", 0.721, 0.8394, 0.2551], ["O", 0.9796, 0.6796, 0.8655], ["O", 0.8521, 0.8783, 0.3806], ["O", 0.0811, 0.1911, 0.3442], ["O", 0.3395, 0.939, 0.6132], ["La", 0.3888, 0.323, 0.4485], ["La", 0.033, 0.7549, 0.3845], ["O", 0.4202, 0.1676, 0.573], ["O", 0.6607, 0.2225, 0.705], ["Dy", 0.1656, 0.6486, 0.8837], ["O", 0.8978, 0.4963, 0.0342], ["O", 0.1499, 0.1529, 0.6056], ["La", 0.9527, 0.8208, 0.0158], ["O", 0.8158, 0.9357, 0.1229], ["O", 0.3852, 0.9499, 0.1152], ["Dy", 0.3084, 0.1167, 0.7024], ["La", 0.493, 0.332, 0.1377], ["La", 0.5256, 0.3511, 0.7851], ["La", 0.8067, 0.0712, 0.7863], ["O", 0.3946, 0.2231, 0.8326], ["Dy", 0.0777, 0.3776, 0.4071], ["O", 0.3225, 0.1666, 0.3274], ["O", 0.6521, 0.0187, 0.8983], ["La", 0.1201, 0.04, 0.9315], ["La", 0.0711, 0.3388, 0.6861], ["Dy", 0.6189, 0.8542, 0.7858], ["La", 0.0841, 0.5266, 0.1633], ["O", 0.2119, 0.5517, 0.0293], ["O", 0.9372, 0.3773, 0.5258], ["O", 0.9886, 0.532, 0.3372], ["O", 0.0988, 0.3368, 0.0754], ["O", 0.4983, 0.7403, 0.6761], ["O", 0.6898, 0.3521, 0.1748], ["O", 0.9187, 0.7095, 0.5479], ["O", 0.0747, 0.95, 0.4157], ["O", 0.7642, 0.1819, 0.5047], ["O", 0.6691, 0.6239, 0.9959], ["La", 0.2474, 0.829, 0.1684], ["Dy", 0.3374, 0.8255, 0.7621], ["O", 0.1874, 0.4726, 0.7824], ["O", 0.6921, 0.4306, 0.4887], ["La", 0.8241, 0.562, 0.4403], ["O", 0.4738, 0.435, 0.9727], ["O", 0.8947, 0.9528, 0.633], ["O", 0.2848, 0.9999, 0.84], ["O", 0.5597, 0.1282, 0.125], ["La", 0.976, 0.0259, 0.2533], ["O", 0.1174, 0.2401, 0.8574], ["O", 0.0252, 0.8134, 0.1952], ["O", 0.1529, 0.8226, 0.9875], ["O", 0.9647, 0.9407, 0.8637], ["O", 0.4615, 0.4203, 0.3044], ["O", 0.7679, 0.6443, 0.2594], ["O", 0.3317, 0.2237, 0.0748], ["O", 0.1615, 0.7441, 0.7134], ["O", 0.6705, 0.4876, 0.7246], ["O", 0.6067, 0.9367, 0.4042], ["O", 0.1884, 0.6728, 0.2898], ["Dy", 0.7856, 0.3395, 0.6385], ["La", 0.4667, 0.6515, 0.9884], ["O", 0.445, 0.4399, 0.6297], ["O", 0.4045, 0.6758, 0.1699], ["O", 0.4038, 0.6269, 0.4765], ["Dy", 0.1958, 0.2219, 0.1937], ["O", 0.3485, 0.906, 0.3527], ["La", 0.4709, 0.8264, 0.4988], ["Dy", 0.7478, 0.5191, 0.1236], ["La", 0.234, 0.0482, 0.4478], ["Dy", 0.6006, 0.1141, 0.5497], ["O", 0.9047, 0.4175, 0.7872], ["O", 0.637, 0.9529, 0.64], ["O", 0.2013, 0.4113, 0.5383], ["O", 0.7819, 0.7679, 0.7527], ["Dy", 0.5714, 0.5668, 0.5838], ["O", 0.914, 0.1973, 0.6927], ["O", 0.6656, 0.6951, 0.4965], ["La", 0.7442, 0.127, 0.0815], ["La", 0.9497, 0.1005, 0.5288], ["O", 0.1132, 0.055, 0.1246]]}, "run_times": ["r²SCAN and HSE06 on the channel's crystal in our DFT code (8 atoms): 8 s on 16 vCPUs (Intel Xeon).", "melt, quench and vibrations of the glass with PET-MAD, 6 runs (95 atoms): 2,248 to 2,286 s each on 4 vCPUs (AMD EPYC).", "r²SCAN relaxation of the glass in our DFT code, 6 runs (95 atoms): 242 to 998 s each on 16 vCPUs (AMD EPYC, Intel Xeon).", "levels of the glass in our DFT code, once with HSE06 and twice with dielectric-dependent PBE0, 6 runs (95 atoms): 350 to 431 s each on 16 vCPUs (AMD EPYC, Intel Xeon).", "melt and quench of the insulator on the channel with PET-MAD, 10 runs (265 atoms): 648 to 1,940 s each on 16 vCPUs (AMD EPYC, Intel Xeon).", "r²SCAN relaxation of the stack in our DFT code, 10 runs (361 atoms): 210 to 653 s each on 16 vCPUs (AMD EPYC, Intel Xeon)."]}